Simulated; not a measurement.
{"formula": "KBaI2Br", "space_group": "Cmcm", "property": "relaxed structure and formation energy", "method": {"name": "r²SCAN+rVV10", "program": "our DFT code"}, "notes": ["A learned potential took the relaxation's first steps, and DFT finished it. No distortion of lower symmetry was looked for, except any that an order of spins or orbitals brings, so the crystal may be unstable against one.", "The values with spin–orbit coupling rest on a further run, with no atom moved. All the others leave it out. In our tests on six compounds, our DFT code and VASP differed by 0.01 eV per atom on average in the coupling's effect on the formation energy.", "The hull is built from a list of measured and predicted phases of these elements, in the same method. Most of those were relaxed by a learned potential and then loosely by DFT, which in a few left the potential's cell as it was.", "The formation energy is relative to bcc K, bcc Ba, solid I₂ and solid Br₂.", "Our list of phases has no other structure of this formula, so none was compared.", "The gap of a halide in r²SCAN+rVV10 is typically 25 to 35% too narrow, by our tests.", "With spin–orbit coupling a gap in r²SCAN+rVV10 is usually too narrow, so it needn't be nearer the real one than the gap without."], "structure": {"cell": {"a": 4.88, "b": 15.531, "c": 11.41}, "sites": [["K", "4c", 0, 0.2669, 0.25], ["Ba", "4a", 0, 0, 0], ["I", "8f", 0, 0.3526, 0.5654], ["Br", "4c", 0, 0.9094, 0.25]], "relaxed_in": "r²SCAN+rVV10", "before_relaxation": {"source": "a calculated one from the Alexandria database", "space_group": "Cmcm", "cell": {"a": 4.986, "b": 15.964, "c": 11.681}, "sites": [["K", "4c", 0, 0.2711, 0.25], ["Ba", "4a", 0, 0, 0], ["I", "8f", 0, 0.3558, 0.5639], ["Br", "4c", 0, 0.9123, 0.25]]}}, "values": {"formation_energy_eV_per_atom": -2.015, "energy_above_hull_meV_per_atom": 85, "cohesive_energy_eV_per_atom": 3.52, "band_gap_eV": 3.87, "gap_is_direct": false, "least_direct_gap_eV": 4.01, "density_g_per_cm3": 3.92, "volume_Å3_per_atom": 43.24, "magnetic_order": "none", "formation_energy_with_spin_orbit_eV_per_atom": -2.004, "band_gap_with_spin_orbit_eV": 3.67, "least_direct_gap_with_spin_orbit_eV": 3.9, "dimensions_of_bonding": 3, "is_polar": false, "nearest_neighbours_Å": {"Ba–Br": 3.18, "K–Br": 3.29, "Ba–I": 3.43}, "neighbours": {"K": "2 Br at 3.29 Å (96° apart) and 6 I (4 at 3.72 and 2 at 3.84 Å)", "Ba": "2 Br at 3.18 Å and 4 I at 3.43 Å [BaBr₂I₄ octahedron, angles 84 to 96°]", "I": "2 Ba at 3.43 Å and 3 K (2 at 3.72 and 1 at 3.84 Å)", "Br": "2 Ba at 3.18 Å and 2 K at 3.29 Å"}, "lowest_mixture_of_other_formulas": [{"formula": "BaIBr", "space_group": "Pnma", "share_of_atoms": 0.6, "formation_energy_eV_per_atom": -2.372, "structure_is_from": "the Materials Project"}, {"formula": "KI", "space_group": "Fm-3m", "share_of_atoms": 0.4, "formation_energy_eV_per_atom": -1.693, "structure_is_from": "the Materials Project"}], "energy_above_that_mixture_meV_per_atom": 85}, "notes_on_the_results": {"notes": ["Through its 4 I and 2 Br, Ba shares edges with 2 Ba, and corners with 2 Ba (Ba–Br–Ba 127°). That count leaves out K.", "No moments survive from a start with parallel spins.", "The band gap is indirect, from Γ to the zone-boundary point k = (0, 1, 0). The least direct gap lies at the zone-boundary point k = (0, 1, 0). Here k is in the reciprocal axes of the conventional cell."], "on_the_method": {"known_error": "On compounds with a large volume per atom in our tests, it missed measured formation enthalpies by 0.06 eV per atom and volumes by 1.7% on average. Its competing phases and elements may have used any of our builds. Put on one zero, their energies agreed within 0.13 meV per atom in nine of ten, but about one magnetic run in fifty ended in another state."}}, "run_times": {"relaxation_and_ground_state": ["The learned potential PET-MAD, first guess at the structure, which DFT may not use (10 atoms): 13 s on 4 vCPUs (AMD EPYC).", "Our DFT code, r²SCAN+rVV10 single point, 2 runs (10 atoms): 15 s (24 k-points, spin-polarised) and 17 s (16 k-points) on 4 vCPUs.", "Our DFT code, r²SCAN+rVV10 relaxation (10 atoms, 24 k-points, 6 steps): 38 s on 4 vCPUs (Intel Xeon).", "Our DFT code, r²SCAN+rVV10 relaxation (10 atoms, 96 k-points, 2 steps): 9 s on 16 vCPUs (Intel Xeon).", "Our DFT code, r²SCAN+rVV10 single point with band energies (10 atoms, 24 k-points, bands at 49 k-points): 13 s on 16 vCPUs (Intel Xeon).", "Our DFT code, r²SCAN+rVV10 single point with band energies (10 atoms, 24 k-points, bands at 8 k-points): 19 s on 4 vCPUs (Intel Xeon).", "Our DFT code, r²SCAN+rVV10+SOC single point with band energies, 2 runs (10 atoms, 16 k-points): 10 s (bands at 10 k-points) and 13 s (with a search for the band edges over many further k-points) on 16 vCPUs (Intel Xeon).", "Together these used 19 vCPU-minutes."]}}